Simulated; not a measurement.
{"formula": "CsRhGe", "space_group": "P4/nmm", "property": "relaxed structure and formation energy", "method": {"name": "r²SCAN+rVV10", "program": "dft", "known_error": "On layered crystals in our tests, it missed measured formation enthalpies by 0.08 eV per atom and volumes by 1.9% on average. Its competing phases and elements may have used any of our builds. Put on one zero, their energies agreed within 0.13 meV per atom in nine of ten, but about one magnetic run in fifty ended in another state."}, "notes": ["A learned potential took the relaxation's first steps, and DFT finished it. No distortion of lower symmetry was looked for, except any that an order of spins or orbitals brings, so the crystal may be unstable against one.", "The hull is built from a list of measured and predicted phases of these elements, in the same method. Most of those were relaxed by a learned potential and then loosely by DFT, which in a few left the potential's cell as it was.", "In our tests the cohesive energies of 22 transition metals missed by 0.4 eV per atom on average, and a compound carries its elements' errors in proportion.", "The states at the Fermi level are averaged over about 0.1 eV.", "The formation energy is relative to bcc Cs, fcc Rh and diamond Ge.", "Our list of phases has no other structure of this formula, so none was compared."], "values": {"formation_energy_eV_per_atom": -0.43, "energy_above_hull_meV_per_atom": 0, "cohesive_energy_eV_per_atom": 3.98, "band_gap_eV": 0.0, "states_at_fermi_level_per_eV_per_atom": 0.38, "unenhanced_sommerfeld_coefficient_mJ_per_K2_per_mol_of_atoms": 0.9, "density_g_per_cm3": 4.85, "volume_Å3_per_atom": 35.2, "magnetic_order": "none", "dimensions_of_bonding": 2, "is_polar": false, "nearest_neighbours_Å": {"Rh–Ge": 2.43, "Cs–Ge": 3.61}, "neighbours": {"Cs": "4 Ge at 3.61 Å, 4 Rh at 3.93 Å and 4 Cs at 4.17 Å", "Rh": "4 Ge at 2.43 Å and 4 Rh at 2.95 Å", "Ge": "4 Rh at 2.43 Å and 4 Cs at 3.61 Å"}, "shortest_distances_of_other_pairs_Å": {"Ge–Ge": 3.86}, "lowest_mixture_of_other_formulas": [{"formula": "RhGe", "space_group": "Pnma", "share_of_atoms": 0.667, "formation_energy_eV_per_atom": -0.57, "structure_is_from": "the Materials Project"}, {"formula": "Cs", "share_of_atoms": 0.333}], "energy_above_that_mixture_meV_per_atom": -50}, "structure": {"origin_choice": 2, "cell": {"a": 4.167, "c": 12.163}, "sites": [["Cs", "2c", 0.25, 0.25, 0.2743], ["Rh", "2a", 0.75, 0.25, 0], ["Ge", "2c", 0.25, 0.25, 0.8976]], "relaxed_in": "r²SCAN+rVV10", "before_relaxation": {"source": "a calculated one from the Open Quantum Materials Database", "space_group": "P4/nmm", "origin_choice": 2, "cell": {"a": 4.236, "c": 11.67}, "sites": [["Cs", "2c", 0.25, 0.25, 0.2856], ["Rh", "2a", 0.75, 0.25, 0], ["Ge", "2c", 0.25, 0.25, 0.8922]]}}, "notes_on_the_results": {"notes": ["The strongest bonds, judged by their lengths, form layers, and the shortest contact between those is Cs–Cs at 6.23 Å.", "No lower state came from starting with parallel or opposed spins."]}, "run_times": {"relaxation_and_ground_state": ["The learned potential PET-MAD, first guess at the structure, which DFT may not use (6 atoms): 38 s on 4 vCPUs (Intel Xeon).", "r²SCAN+rVV10 single point, 7 runs: from 8 s (6 atoms, 50 k-points, spin-polarised) to 63 s (6 atoms, 144 k-points, spin-polarised, light settings) on 4 vCPUs, summing to 3.3 min.", "r²SCAN+rVV10 single point, 2 runs (12 atoms, 72 k-points, spin-polarised, light settings): 9 to 25 s each on 16 vCPUs (Intel Xeon).", "r²SCAN+rVV10 relaxation (6 atoms, 196 k-points, 8 steps): 51 s on 4 vCPUs (Intel Xeon).", "r²SCAN+rVV10 relaxation (6 atoms, 432 k-points, 5 steps): 18 s on 16 vCPUs (Intel Xeon).", "r²SCAN+rVV10 single point with band energies (6 atoms, 200 k-points, bands at 121 k-points): 12 s on 16 vCPUs (Intel Xeon).", "Together these used 36 vCPU-minutes."]}}